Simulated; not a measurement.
{"formula": "Rb2HfAs2S6", "space_group": "P-3", "property": "relaxed structure and formation energy", "method": {"name": "r²SCAN+rVV10", "program": "dft"}, "notes": ["A learned potential took the relaxation's first steps, and DFT finished it. No distortion of lower symmetry was looked for, except any that an order of spins or orbitals brings, so the crystal may be unstable against one.", "The values with spin–orbit coupling rest on a further run, with no atom moved. All the others leave it out.", "The hull is built from a list of measured and predicted phases of these elements, in the same method. Most of those were relaxed by a learned potential and then loosely by DFT, which in a few left the potential's cell as it was.", "In our tests the cohesive energies of 22 transition metals missed by 0.4 eV per atom on average, and a compound carries its elements' errors in proportion.", "The formation energy is relative to bcc Rb, hcp Hf, grey As and orthorhombic S₈.", "Our list of phases has no other structure of this formula, so none was compared.", "The gap in r²SCAN+rVV10 is typically 20 to 30% too narrow, by our tests."], "structure": {"cell": {"a": 6.752, "c": 7.404}, "sites": [["Rb", "2d", "1/3", "2/3", 0.4094], ["Hf", "1a", 0, 0, 0], ["As", "2d", "1/3", "2/3", 0.9371], ["S", "6g", 0.1089, 0.3358, 0.7866]], "relaxed_in": "r²SCAN+rVV10", "before_relaxation": {"source": "a guess, made by putting other elements into another crystal's structure, and relaxing or resizing it with learned potentials", "space_group": "P-3", "cell": {"a": 6.805, "c": 7.519}, "sites": [["Rb", "2d", "1/3", "2/3", 0.4057], ["Hf", "1a", 0, 0, 0], ["As", "2d", "1/3", "2/3", 0.9351], ["S", "6g", 0.1134, 0.3362, 0.7889]]}}, "values": {"formation_energy_eV_per_atom": -1.084, "energy_above_hull_meV_per_atom": 0, "cohesive_energy_eV_per_atom": 4.08, "band_gap_eV": 2.09, "gap_is_direct": false, "least_direct_gap_eV": 2.11, "density_g_per_cm3": 3.93, "volume_Å3_per_atom": 26.57, "magnetic_order": "none", "formation_energy_with_spin_orbit_eV_per_atom": -1.083, "band_gap_with_spin_orbit_eV": 2.08, "least_direct_gap_with_spin_orbit_eV": 2.1, "dimensions_of_bonding": 3, "is_polar": false, "nearest_neighbours_Å": {"As–S": 2.27, "Hf–S": 2.55, "Rb–S": 3.31}, "neighbours": {"Rb": "9 S (3 at 3.31, 3 at 3.42 and 3 at 4.04 Å) and 2 As at 3.50 and 3.91 Å [3 more As at 4.67 Å]", "Hf": "6 S at 2.55 Å [HfS₆ octahedron, angles 86 to 94°]", "As": "3 S at 2.27 Å and 1 Rb at 3.50 Å", "S": "1 As at 2.27 Å, 1 Hf at 2.55 Å (As–S–Hf 109°) and 3 Rb (1 at 3.31, 1 at 3.42 and 1 at 4.04 Å)"}, "lowest_mixture_of_other_formulas": [{"formula": "RbAsS2", "space_group": "Cc", "share_of_atoms": 0.727, "formation_energy_eV_per_atom": -0.781, "structure_is_by_analogy": true}, {"formula": "HfS2", "space_group": "P-3m1", "share_of_atoms": 0.273, "formation_energy_eV_per_atom": -1.806, "structure_is_from": "the Materials Project"}], "energy_above_that_mixture_meV_per_atom": -23}, "notes_on_the_results": {"notes": ["Through its 6 S, Hf shares corners with 6 As. Through its 3 S, As shares corners with 3 Hf. That count leaves out Rb.", "The relaxed crystal is itself among the listed phases, one built by analogy with a form of Rb₂SnAs₂S₆.", "No moments survive from a start with parallel spins.", "The band gap is indirect, from Γ to a point near k = (0.17, 0, 0). At their nearest, the two edges' k-points lie 0.18 Å⁻¹ apart. The least direct gap lies at Γ. Here k is in the reciprocal axes of the conventional cell."], "on_the_method": {"known_error": "On compounds with a large volume per atom in our tests, it missed measured formation enthalpies by 0.06 eV per atom and volumes by 1.7% on average. Its competing phases and elements may have used any of our builds. Put on one zero, their energies agreed within 0.13 meV per atom in nine of ten, but about one magnetic run in fifty ended in another state."}}, "run_times": {"relaxation_and_ground_state": ["The learned potential PET-MAD, first guess at the structure, which DFT may not use (11 atoms): 12 s on 4 vCPUs (AMD EPYC).", "r²SCAN+rVV10 single point, 3 runs (11 atoms): from 9 s (3×3×3 k-mesh) to 18 s (36 k-points, spin-polarised) on 4 vCPUs (Intel Xeon), summing to 42 s.", "r²SCAN+rVV10 relaxation (11 atoms, 36 k-points, 6 steps): 7 s on 16 vCPUs (AMD EPYC).", "r²SCAN+rVV10 single point with band energies (11 atoms, 36 k-points, bands at 49 k-points): 7 s on 16 vCPUs (AMD EPYC).", "r²SCAN+rVV10 single point with band energies, 2 runs (11 atoms, 36 k-points): 14 s (bands at 15 k-points) and 16 s (bands at 33 k-points) on 4 vCPUs (Intel Xeon).", "r²SCAN+rVV10+SOC single point with band energies (11 atoms, 3×3×3 k-mesh, bands at 11 k-points): 8 s on 16 vCPUs (AMD EPYC).", "Together these used 11 vCPU-minutes."]}}